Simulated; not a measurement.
{"fragment": "BHCl2", "formula": "BHCl2", "face": "Rh(111)", "about": "Part of a network of reactions for the thermal atomic layer deposition of Rh on itself. The slab was cut from the crystal at rev-vdW-DF2's lattice (a = 3.811 Å), and is 6.6 Å thick, with its lowest 50% of atoms held. In rev-vdW-DF2's tests of this slab with Cl, CO and an adatom, a finer k-mesh than the energies' moved an energy of adsorption by up to 0.01 eV (0.6%), a wider cell (where the site was the same) by 0.04 eV (2.1%), and more held layers by 0.06 eV (3.0%), where the percentages are of those energies' mean size. The clean slab has no moment in rev-vdW-DF2, but r²SCAN+rVV10 has a magnetic state that is 3 meV an atom lower, which isn't used.", "method": "Plane-wave PAW DFT. rev-vdW-DF2 made the structures and vibrations, from starts that learned potentials proposed, and r²SCAN+rVV10, optB88-vdW and RPBE are single points on those structures. optB88-vdW is close kin to rev-vdW-DF2, so their agreement shows little, and RPBE has no dispersion, so it binds large fragments too weakly. A star marks what is adsorbed. Each fragment is alone in its cell on a clean face, where a film that grows is crowded and rough. Energies are electronic, with no zero-point energy unless they say so. The slab is Rh64, with its lowest 32 atoms held, in a cell of 1.01 nm² by 22.5 Å, with a dipole correction. Its k-mesh is 2×2 shifted for structures and 3×3 shifted for energies, which are extrapolated from a Gaussian smearing of 0.2 eV. Each energy had a search for lower electronic states. rev-vdW-DF2's also tested for a magnet, and the other methods have spin only where it found one. Free molecules and solids were relaxed in rev-vdW-DF2 too, in cells and meshes of their own, and each method has one cutoff for them and the slab. Atoms count as bonded within 1.22 times the sum of their covalent radii plus 0.1 Å, and hollows of different stacking aren't told apart. Wavenumbers are with the slab held still, so by the reduced mass the stretch of a bond to one of its atoms is too low, by up to about half where that atom is much the lighter.", "search": "The learned potential PET-MAD relaxed 112 starts, which were made by docking it at random sites. It then tried 64 changes to the lowest. Another learned potential relaxed 144 more starts. DFT relaxed 3 of the proposed structures.", "known_errors": ["Against 9 binding energies of H, O and small molecules on Ru, Rh and Ir, derived from measurements, the mean absolute error was 0.33 eV (29% of the mean size) in rev-vdW-DF2, 0.49 (43%) in r²SCAN+rVV10, 0.33 (29%) in optB88-vdW and 0.29 (25%) in RPBE. In rev-vdW-DF2, all of them were too strong. RPBE's error is mostly that of NH₃ and two alkanes, which it binds too weakly or not at all. In rev-vdW-DF2, 7 differences between them of over 0.2 eV (0.61 on average) were 25% off, and 100% had the right sign. So rev-vdW-DF2 missed our pass mark (0.2 eV and 25%, with differences under 50% off and 85% right in sign). Trends between faces are barely tested. No measured case had a halogen, a precursor or a large ligand, or was on Mo or a compound.", "A random 75 early fragments were searched again, about three times as hard and from another seed. In rev-vdW-DF2 that found a state over 0.1 eV lower (3% of a mean formation energy) in 6 of them, by at most 0.8 eV. The larger ones among them had had about 50 to 65 starts on PET-MAD, where later ones have 112."], "first_starts_that_became_something_else_on_PET-MAD": {"BCl2* + H*": 23, "BCl* + Cl* + H*": 5}, "adsorption_energy_eV": {"reaction": "BHCl2(g) → BHCl2*", "rev-vdW-DF2": -1.77, "r²SCAN+rVV10": -2.18, "optB88-vdW": -1.62, "RPBE": -0.66, "range": "1.52 eV, 98% of their mean size (0.56 eV without RPBE)", "signs": "agree"}, "formation_energy_eV": {"reaction": "2 HCl(g) + BH3(g) → BHCl2* + 2 H2(g)", "rev-vdW-DF2": -3.55, "r²SCAN+rVV10": -3.95, "optB88-vdW": -3.4, "RPBE": -2.28, "range": "1.67 eV, 51% of their mean size (0.55 eV without RPBE)", "signs": "agree"}, "desorption": {"about": "Whole, by detailed balance with an ideal gas, assuming that every collision sticks with no barrier, on 15 sites a nm². It may react sooner. The adsorbate's atoms vibrate harmonically on a rigid slab, with imaginary modes and those under 50 cm⁻¹ raised to that, which understates the entropy of what is loosely bound.", "°C": [200, 300, 400], "rev-vdW-DF2_zero_point_change_on_adsorbing_eV": -0.03, "free_energy_of_adsorption_at_10_Pa_eV": {"rev-vdW-DF2": [-0.54, -0.29, -0.04], "r²SCAN+rVV10": [-0.95, -0.7, -0.45], "optB88-vdW": [-0.39, -0.14, 0.12], "RPBE": [0.56, 0.82, 1.07]}, "log10_rate_constant_per_s": {"rev-vdW-DF2": [-1.8, 1.4, 3.6], "r²SCAN+rVV10": [-6.2, -2.2, 0.5], "optB88-vdW": [-0.2, 2.7, 4.7], "RPBE": [9.9, 11.1, 11.9], "range": [16.1, 13.3, 11.4], "range_without_RPBE": [6.0, 4.9, 4.2]}}, "in_rev-vdW-DF2": {"bonded": "Cl to 1 Rh (×2); B to 3 Rh; H to 1 Rh", "bonds_to_the_slab_Å": {"Cl1–Rh(s)": [2.47], "B2–Rh(s)": [2.12, 2.27, 2.28], "H3–Rh(s)": [1.69], "Cl4–Rh(s)": [2.47]}, "own_bonds_Å": {"Cl1–B2": 1.89, "B2–H3": 1.4, "B2–Cl4": 1.89}, "bader_charge_e": -0.22, "bader_charges_e": {"Cl1": -0.54, "B2": 1.11, "H3": -0.25, "Cl4": -0.54}, "work_function_eV": {"clean": 5.43, "with_it": 5.22}, "d_band_centre_of_the_bonded_atoms_when_clean_eV": -1.77, "largest_move_of_a_slab_atom_Å": 0.11, "wavenumbers_cm-1": "40 86 104 157 186 260 348 554 561 644 1092 1709", "poses_and_their_eV_above_it_on_the_structures_mesh": [["Cl to 1 Rh (×2); B to 3 Rh; H to 1 Rh", 0.0], ["Cl to 1 Rh (×2); B to 3 Rh; H to 1 Rh", 0.02], ["Cl to 1 Rh; B to 2 Rh; H to 1 Rh", 0.03]], "structure_Å": "Cl1 0.00 0.00 2.54; B2 0.22 -1.64 1.63; H3 -0.98 -2.34 1.79; Cl4 1.54 -2.65 2.54; Rh(s) 0.35 0.03 0.09; Rh(s) -1.04 -2.37 0.10; Rh(s) 1.74 -2.38 0.10"}, "run_times": ["a search for a fragment's poses with the learned potential PET-MAD (68 atoms): 411 s on 16 vCPUs (AMD EPYC).", "relaxations with a learned potential, and not DFT (68 atoms): 14 s on one shared H100.", "rev-vdW-DF2 relaxation of a slab, 4 runs (64 to 68 atoms): 27 to 203 s each on 16 vCPUs (AMD EPYC, Intel Xeon).", "rev-vdW-DF2 single point on a slab, with a search for lower electronic states, 3 runs (64 to 68 atoms): 21 to 446 s each on 16 vCPUs (AMD EPYC, Intel Xeon).", "r²SCAN+rVV10 single point on a slab, with a search for lower electronic states, 2 runs (64 to 68 atoms): 103 to 248 s each on 16 vCPUs (AMD EPYC, Intel Xeon).", "optB88-vdW single point on a slab, with a search for lower electronic states, 2 runs (64 to 68 atoms): 43 to 157 s each on 16 vCPUs (AMD EPYC, Intel Xeon).", "RPBE single point on a slab, with a search for lower electronic states, 2 runs (64 to 68 atoms): 26 to 49 s each on 16 vCPUs (AMD EPYC, Intel Xeon).", "rev-vdW-DF2 force constants of an adsorbate by finite differences in the DFT code (68 atoms): 521 s on 16 vCPUs (Intel Xeon)."]}